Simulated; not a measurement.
{"formula": "LaY2Ni4Ga2", "space_group": "C2/m", "property": "optical response and colour of a metal", "method": {"name": "r²SCAN", "program": "dft", "known_error": "In our tests on 21 metals, its reflectance near 633 nm missed the measured one by 4 percentage points in the median, but by 19 to 28 in copper, TiN and AuAl₂, and in an earlier test by 38 in VN."}, "notes": ["The spectrum is that of independent particles, without local fields or spin–orbit coupling. The free electrons' damping isn't calculated, but taken as 0.1 eV. The transitions between bands are smeared by 0.1 eV, and their lifetimes, which would smooth peaks and dips, are left out.", "A reflectance is a flat surface's at normal incidence, and the colour is that of its mirror reflection in daylight. They and ε are means over polarisations. The film is free-standing and has that mean ε, and the sunlight is AM1.5G. The sphere is far smaller than the wavelength, and a value for a range is a mean over photon energy.", "r²SCAN misplaces the f levels of La, so the transitions from or to them are unreliable.", "The lowest plasmon is taken as the first energy at which ε₁ rises through zero with an ε₂ under 2, or under 5 if that zero is sharp. The strongest peak of energy loss can lie far higher. Over 8 eV ε₁ often grazes zero, so the plasmon can be many eV wide, and another zero could have counted. Its energy hasn't been tested against measurement."], "values": {"unscreened_plasma_energy_of_free_electrons_eV": 3.26, "least_unscreened_plasma_energy_over_polarisations_eV": 2.42, "polarisation_of_plasmon_and_onset": "in the direction in which the crystal conducts best", "lowest_plasmon_eV": 13.24, "interband_onset_eV": null, "reflectance_percent": {"450 nm": 51, "550 nm": 54, "633 nm": 56, "650 nm": 56}, "permittivity_at_633_nm": {"ε1": -3.3, "ε2": 18}, "interband_ε2": {"0.5 eV": 76, "0.75 eV": 46, "1 eV": 33, "1.25 eV": 27, "1.5 eV": 21, "2 eV": 18, "3 eV": 12, "5 eV": 6.6}, "plasmonic_quality_−ε1/ε2_at_633_nm": 0.18, "colour_CIELAB": {"L*": 79, "a*": 1, "b*": 3, "C*": 3}, "sunlight_absorbed_by_an_opaque_piece_percent": 40, "daylight_through_a_10_nm_film_percent": 28, "width_of_hyperbolic_range_eV": 0.0, "absorption_of_a_small_sphere_in_water_um2_per_um3": {"400 to 700 nm": 19, "700 to 1350 nm": 5.7}, "mean_interband_ε2_from_800_to_2500_nm": 37}, "structure": {"cell": {"a": 9.94, "b": 4.155, "c": 8.054, "beta": 98.5}, "sites": [["La", "2a", 0, 0, 0], ["Y", "4i", 0.3745, 0, 0.615], ["Ni", "4i", 0.0853, 0, 0.6307], ["Ni", "4i", 0.2592, 0, 0.9126], ["Ga", "4i", 0.3207, 0, 0.2234]], "relaxed_in": "r²SCAN", "starting_structure": "a calculated one from the Open Quantum Materials Database"}, "ground_state": {"method": "r²SCAN", "program": "dft", "energy_above_hull_meV_per_atom": 8, "magnetic_order": "none"}, "notes_on_the_results": {"notes": ["The free electrons' plasma energy is 3.26 eV (4.1 along b, 3.0 nearly perpendicular to the bc plane and 2.4 at 5° from c). The plasmon is given for light polarised in the direction in which the crystal conducts best. That polarisation's ε₁ first rises through zero at 4.54 eV, but with an ε₂ of 6.2 that is too damped to count as a plasmon. The lowest zero that is sharp, or has little loss, is the plasmon at 13.24 eV.", "For light polarised in the direction in which the crystal conducts best, the ε₂ of the transitions between bands is already over 1 at 0.3 eV, the lowest energy that is looked at, so no onset is given. A clear window, in which it stays under 1 just above the plasmon, is looked for only where the plasmon lies under 5 eV.", "At 633 nm, by axis, ε is −7.4 + 23i nearly perpendicular to the ab plane, −5.0 + 15i along b and 2.5 + 18i at 9° from a. Depending on the polarisation, the reflectance runs from 50 to 62%, a contrast of 12 points.", "The absorption of a small sphere of it in water has no strong, clear peak between 0.5 and 5 eV, but rises to 72 μm² per μm³ by 5 eV. The sphere's plasmon needs ε₁ near −3.5 and a small ε₂.", "From 0.97 eV to 2.43 eV, ε₁ is negative for one polarisation and positive for another, and that is the widest of several such stretches. But to count as hyperbolic it has to be larger in size than ε₂ in both, and no such range is 0.05 eV wide. Within that stretch it comes nearest at 1.84 eV, where ε is −5.0 + 15i along b and 3.0 + 18i at 6° from a."]}, "run_times": {"this_property": ["r²SCAN single point with independent-particle optics (9 atoms, 432 k-points, 216-point k-mesh for the optics, 158 bands, k·p interpolation between the k-points): 55 s on 16 vCPUs (AMD EPYC)."]}}